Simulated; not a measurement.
{"formula": "Sr6SbP2Cl3", "space_group": "C2/m", "property": "Mössbauer parameters", "of": {"nucleus": "121Sb"}, "method": {"name": "r²SCAN+rVV10", "program": "dft", "known_error": "In our tests its isomer shifts missed 16 measured ones by 0.5 mm/s on average, and its quadrupole couplings missed 83 measured ones of various elements, three of them Sb's, by 10% in the median."}, "notes": ["The parameters are for atoms at rest. Velocities are for the γ ray of 37.13 keV. The coupling is eQVzz, for the ground level's tabulated quadrupole moment Q of −543 mb (Stone, IAEA, INDC(NDS)-0833, 2021).", "The isomer shift is against InSb, from the density at the nucleus by a straight line that is fitted to the measured shifts of 16 sites. In our tests that line put InSb itself at +0.47 mm/s, and not at zero. How well it ranks similar crystals hasn't been tested.", "Spin–orbit coupling is left out, which can move the gradients at and beside Sb. In our tests it moved some heavy elements' by next to nothing, and Bi's in Bi₂Se₃ by over half.", "The remaining notes are on the crystal's structure and ground state.", "Without spin–orbit coupling, a narrow gap in r²SCAN+rVV10 of a compound of Sb, Te, Hg or Tl can be too wide as well as too narrow."], "values": {"sites": {"Sb": {"isomer_shift_mm_per_s": 1.55, "quadrupole_coupling_mm_per_s": -3.75, "Vzz_1e21_V_per_m2": 8.56, "asymmetry": 0.44, "Vzz_axis": "at 60° to its shortest bond (to Sr)"}}}, "structure": {"cell": {"a": 19.265, "b": 4.506, "c": 8.75, "beta": 100.11}, "sites": [["Sr", "4i", 0.1668, 0, 0.1121], ["Sr", "4i", 0.1752, 0, 0.5736], ["Sr", "4i", 0.4899, 0, 0.7446], ["Sb", "2a", 0, 0, 0], ["P", "4i", 0.3327, 0, 0.6569], ["Cl", "2c", 0, 0, 0.5], ["Cl", "4i", 0.3286, 0, 0.1612]], "relaxed_in": "r²SCAN+rVV10", "starting_structure": "a calculated one from the Alexandria database"}, "ground_state": {"method": "r²SCAN+rVV10", "program": "dft", "energy_above_hull_meV_per_atom": 57, "magnetic_order": "none"}, "notes_on_the_results": {"notes": ["By Löwdin's projections, Sb's valence shell holds 1.42 s and 4.09 p electrons, of which the p orbital along the axis of Vzz holds 1.36 electrons, and the two across it 1.36 each on average. These counts move charge from anions to cations, so they compare only between sites with like neighbours, and to about 0.03 electron. In our tests an imbalance of under 0.2 electron followed the gradient poorly. In a few test crystals an s electron was worth about −19 mm/s of shift, and a p electron +1."]}, "run_times": {"this_property": ["r²SCAN+rVV10 single point with electric field gradients (12 atoms, 120 k-points): 17 s on 16 vCPUs (Intel Xeon).", "r²SCAN+rVV10 single point (12 atoms, 120 k-points): 7 s on 16 vCPUs (AMD EPYC).", "Together these used 6.4 vCPU-minutes."]}}